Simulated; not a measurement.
{"formula": "GeSe2", "space_group": "Fdd2", "property": "relaxed structure and formation energy", "method": {"name": "r²SCAN+rVV10", "program": "dft", "known_error": "On compounds with a large volume per atom in our tests, it missed measured formation enthalpies by 0.06 eV per atom and volumes by 1.7% on average. Its competing phases and elements may have used one too. Put on one zero, their energies agreed within 0.13 meV per atom in nine of ten, but about one magnetic run in fifty ended in another state."}, "notes": ["The hull is built from a list of measured and predicted phases of these elements, in the same method. Most of those were relaxed by a learned potential and then loosely by DFT, which in a few left the potential's cell as it was.", "A label such as Ge1 counts that element's sites, in the structure's order.", "The formation energy is relative to diamond Ge and trigonal Se.", "The gap in r²SCAN+rVV10 is typically 20 to 30% too narrow, by our tests."], "structure": {"cell": {"a": 12.382, "b": 23.671, "c": 7.163}, "sites": [["Ge", "8a", 0, 0, 0], ["Ge", "16b", 0.1235, 0.1383, -0.0163], ["Se", "16b", 0.0484, 0.0746, 0.2051], ["Se", "16b", 0.0579, 0.1288, 0.6748], ["Se", "16b", 0.0866, 0.2306, 0.0891]], "relaxed_in": "r²SCAN+rVV10", "before_relaxation": {"source": "a calculated one from the Materials Project", "space_group": "Fdd2", "cell": {"a": 12.329, "b": 24.032, "c": 7.942}, "sites": [["Ge", "8a", 0, 0, 0], ["Ge", "16b", 0.1225, 0.1398, 0.0062], ["Se", "16b", 0.0309, 0.0763, 0.1918], ["Se", "16b", 0.0618, 0.131, 0.7192], ["Se", "16b", 0.0888, 0.2341, 0.0856]]}}, "values": {"formation_energy_eV_per_atom": -0.29, "energy_above_hull_meV_per_atom": 11, "cohesive_energy_eV_per_atom": 3.44, "band_gap_eV": 1.83, "gap_is_direct": false, "least_direct_gap_eV": 1.93, "density_g_per_cm3": 4.38, "volume_Å3_per_atom": 29.16, "magnetic_order": "none", "dimensions_of_bonding": 3, "is_polar": true, "nearest_neighbours_Å": {"Ge–Se": 2.36}, "neighbours": {"Ge1": "4 Se at 2.37 Å [GeSe₄ tetrahedron, angles 103 to 122°]", "Ge2": "4 Se (2 at 2.36, 1 at 2.37 and 1 at 2.38 Å) [GeSe₄ tetrahedron, angles 99 to 115°]", "Se1": "2 Ge at 2.37 and 2.38 Å (99° apart)", "Se2": "2 Ge at 2.36 and 2.37 Å (100° apart)", "Se3": "2 Ge at 2.36 and 2.37 Å (100° apart)"}, "shortest_distances_of_other_pairs_Å": {"Ge–Ge": 3.61}, "lowest_mixture_of_other_formulas": [{"formula": "Ge4Se9", "space_group": "Pca2_1", "share_of_atoms": 0.867, "formation_energy_eV_per_atom": -0.271, "structure_is_from": "the Materials Project"}, {"formula": "GeSe", "space_group": "R-3m", "share_of_atoms": 0.133, "formation_energy_eV_per_atom": -0.242, "structure_is_from": "Alexandria"}], "energy_above_that_mixture_meV_per_atom": -23}, "measured": ["Measured on GeSe2 (P21/c): band gap 2.5 eV (crystalline).", "Measured on GeSe2 (phase not stated): cohesive energy 3.14 eV per atom (heats of formation).", "Measured on GeSe2 (orthorhombic): density 4.345 g/cm³.", "Measured on GeSe2 (phase not stated): formation enthalpy -90 kJ/mol (298 K).", "Measured on GeSe2 (phase not stated): formation enthalpy -93.2 kJ/mol (298.15 K).", "Measured on GeSe2 (phase not stated): formation enthalpy -93.2 kJ/mol, or -0.322 eV/atom (single crystal, 298.15 K, mean of two discrepant calorimetric methods, uncertainty 12 kJ/mol, fluorine combustion).", "Measured on GeSe2 (amorphous): optical gap 2.2 eV (optical absorption).", "Measured on GeSe2 (amorphous): optical gap 2.25 eV."], "notes_on_the_results": {"notes": ["DFT reaches this structure both by itself and after a learned potential has taken the relaxation's first steps. No distortion of lower symmetry was looked for, except any that an order of spins or orbitals brings, so the crystal may be unstable against one.", "Through its 4 Se, each Ge shares corners with 4 Ge (Ge–Se–Ge 99 to 100°).", "The crystal lies 11 meV per atom above another structure of this formula, one from the Materials Project in space group I-42d. That structure has a formation energy of −0.301 eV per atom and 27.1 Å³ per atom, and is listed with 6 atoms in its primitive cell. On its own mesh of k-points, that structure's gap is 1.9 eV in r²SCAN+rVV10. The Materials Project or the COD lists a sample in that space group.", "The GeSe in the mixture lies 29 meV per atom below a measured form, which is in space group Pnma (COD 1528768).", "No moments survive from a start with parallel spins.", "The band gap is indirect, from a point near k = (1, 0.87, 0.2) to a point near k = (0, 0.28, 0.13). The least direct gap lies at a point near k = (0, 0.43, 0.1). Here k is in the reciprocal axes of the conventional cell."]}, "run_times": {"relaxation_and_ground_state": ["r²SCAN+rVV10 single point, 3 runs (18 atoms): from 27 s (15 k-points, spin-polarised) to 43 s (81 k-points) on 4 vCPUs, summing to 99 s.", "r²SCAN+rVV10 relaxation, 3 runs (18 atoms, 15 k-points): from 26 s to 51 s (both of those: 6 steps) on 4 vCPUs, summing to 1.8 min.", "r²SCAN+rVV10 single point with band energies, 4 runs (18 atoms, 21 k-points): from 32 s (bands at 28 k-points) to 70 s (bands at 24 k-points) on 4 vCPUs, summing to 3.5 min.", "Together these used 28 vCPU-minutes."]}}